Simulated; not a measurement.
{"formula": "Ca2CuGe", "space_group": "P2_1/m", "property": "magnetic ground state among collinear orders", "method": {"name": "r²SCAN", "program": "dft", "known_error": "On metals with no moment on V to Ni or in an f shell in our tests, it told rightly whether a magnet has a net moment or is an antiferromagnet in 4 of 7, gave moments to 7 of 18 that have no magnetic order, and made weak magnets' moments several times too large. Its competing phases and elements may have used any of our builds. Put on one zero, their energies agreed within 0.13 meV per atom in nine of ten, but about one magnetic run in fifty ended in another state."}, "notes": ["The polarisation is averaged over about 0.1 eV.", "This is the lowest state found from seven collinear starts."], "caution": "Some of these results are doubtful; see the notes after them.", "values": {"magnetic_order": "ferromagnetic", "kind_of_order_is_decided_in_this_method": false, "net_moment_μB_per_formula_unit": 0.22, "magnetisation_T": 0.026, "spin_polarisation_at_fermi_level_percent": 8}, "structure": {"cell": {"a": 5.806, "b": 4.32, "c": 8.262, "beta": 109.58}, "sites": [["Ca", "2e", 0.2101, 0.25, 0.4233], ["Ca", "2e", 0.7139, 0.25, 0.9349], ["Cu", "2e", 0.1809, 0.25, 0.7731], ["Ge", "2e", 0.6541, 0.25, 0.2856]], "relaxed_in": "r²SCAN", "starting_structure": "a calculated one from the Alexandria database"}, "ground_state": {"method": "r²SCAN", "program": "dft", "energy_above_hull_meV_per_atom": 93}, "notes_on_the_results": {"notes": ["Its moments are too faint for the states to be ranked, so the kind of order isn't decided.", "The moment lies between the atoms. DFT often gives a metal weak moments that the real one lacks, so this one's may not be real."]}}